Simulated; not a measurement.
{"formula": "TaS5", "space_group": "P2_1/m", "property": "Seebeck coefficient against doping and temperature", "of": {"carriers": "holes"}, "method": {"name": "Boltzmann equation at a constant relaxation time, on r²SCAN's bands with spin–orbit coupling and without rVV10", "program": "The DFT code and BoltzTraP2 26.3.1", "known_error": "In our tests on six undoped semimetals at 300 K, it had the wrong sign in four, and missed the measured coefficients by 9 to 177 μV/K. In later tests with the DFT code on ScAs and WSi₂, whose bands overlap by over 1 eV, it had the right signs, and missed their small coefficients by up to 7 μV/K. Our only test on a doped crystal whose bands overlap by over 0.1 eV in r²SCAN was Cu₃SbSe₄, which is really a semiconductor, and there it missed measured coefficients by up to 340 μV/K. Our checks add no k-points between the lines that a note describes, so a value can occasionally be off by several times what they show, above all where many bands cross near an edge, as in a supercell."}, "notes": ["Each mass is that of one parabolic band with as many holes and the same conductivity or Seebeck coefficient. Those are of the holes alone, and count the undoped crystal's own among them. The Seebeck mass is null where no such band was found.", "While one sign of carrier conducts, the coefficient depends on how the relaxation time changes with energy, and not on its length. The second set of values has scattering in proportion to the density of states, which in doped crystals missed measurements by more, nearly always falling short, and sometimes had the wrong sign. Among undoped semimetals it had the measured sign in CoSi, NbP, NbAs, TaAs and ScAs, but on r²SCAN's bands not in Fe₂VAl.", "Doping only moves the Fermi level in the static crystal's bands, which is crude at 10²¹ per cm³. Phonon drag and polarons are left out, and whether the crystal can be so doped or so heated isn't calculated."], "caution": "Some of these results are doubtful; see the notes after them.", "structure": {"cell": {"a": 3.459, "b": 11.832, "c": 6.506, "beta": 105.35}, "sites": [["Ta", "2e", 0.2309, 0.25, 0.0852], ["S", "2e", 0.5837, 0.25, 0.8077], ["S", "4f", 0.147, 0.0499, 0.9227], ["S", "4f", 0.1451, 0.6628, 0.6651]], "relaxed_in": "r²SCAN+rVV10", "starting_structure": "a calculated one from the Alexandria database"}, "values": {"net_doping_per_cm3": [1e+18, 1e+19, 1e+20, 1e+21], "seebeck_coefficient_microvolt_per_K": {"300 K": [-6, -6, -7, -9], "600 K": [-11, -11, -12, -16], "900 K": [-16, -16, -16, -20]}, "seebeck_coefficient_with_scattering_by_density_of_states_microvolt_per_K": {"300 K": [-13, -13, -13, -4], "600 K": [-12, -12, -12, -5], "900 K": [-6, -6, -6, -1]}, "seebeck_coefficient_by_axis_microvolt_per_K": {"best conducting": {"300 K": [-8, -8, -8, -12], "600 K": [-14, -14, -14, -20], "900 K": [-18, -18, -19, -26]}, "second": {"300 K": [2, 3, 3, 7], "600 K": [3, 4, 4, 10], "900 K": [2, 2, 3, 11]}, "third": {"300 K": [0, 0, 0, 0], "600 K": [-7, -7, -7, -13], "900 K": [-20, -20, -20, -30]}}, "conductivity_over_relaxation_time_1e18_per_ohm_m_s": {"300 K": [140, 140, 140, 130], "600 K": [140, 140, 140, 130], "900 K": [140, 140, 140, 130]}, "conductivity_over_relaxation_time_by_axis_1e18_per_ohm_m_s": {"best conducting": {"300 K": [370, 370, 360, 330], "600 K": [360, 360, 360, 330], "900 K": [350, 350, 350, 320]}, "second": {"300 K": [52, 52, 52, 55], "600 K": [53, 53, 54, 56], "900 K": [55, 55, 56, 57]}, "third": {"300 K": [13, 13, 13, 13], "600 K": [13, 13, 13, 13], "900 K": [13, 13, 13, 12]}}, "undoped_seebeck_coefficient_microvolt_per_K": {"300 K": -6, "600 K": -11, "900 K": -16}, "undoped_seebeck_coefficient_with_scattering_by_density_of_states_microvolt_per_K": {"300 K": -13, "600 K": -12, "900 K": -6}, "undoped_seebeck_coefficient_by_axis_microvolt_per_K": {"best conducting": {"300 K": -8, "600 K": -14, "900 K": -18}, "second": {"300 K": 2, "600 K": 3, "900 K": 2}, "third": {"300 K": 0, "600 K": -7, "900 K": -20}}, "undoped_conductivity_over_relaxation_time_1e18_per_ohm_m_s": {"300 K": 140, "600 K": 140, "900 K": 140}, "undoped_conductivity_over_relaxation_time_by_axis_1e18_per_ohm_m_s": {"best conducting": {"300 K": 370, "600 K": 360, "900 K": 350}, "second": {"300 K": 52, "600 K": 53, "900 K": 55}, "third": {"300 K": 13, "600 K": 13, "900 K": 13}}, "undoped_carriers_of_each_sign_per_cm3": {"300 K": 4.3e+21, "600 K": 4.3e+21, "900 K": 4.3e+21}, "fermi_level_below_the_valence_band_top_eV": {"300 K": [0.73, 0.73, 0.74, 0.81], "600 K": [0.73, 0.73, 0.74, 0.81], "900 K": [0.73, 0.73, 0.74, 0.82]}, "conductivity_mass_in_electron_masses": {"300 K": [2.5, 2.5, 2.6, 2.6], "600 K": [2.5, 2.5, 2.5, 2.6], "900 K": [2.5, 2.5, 2.5, 2.6]}, "seebeck_mass_in_electron_masses": {"300 K": [null, null, null, null], "600 K": [null, null, null, null], "900 K": [null, null, null, null]}, "overlap_of_these_bands_eV": 1.5}, "ground_state": {"method": "r²SCAN+rVV10", "program": "dft", "energy_above_hull_meV_per_atom": 101, "magnetic_order": "none"}, "notes_on_the_results": {"notes": ["The undoped crystal's own electrons and holes change the coefficient by 10 μV/K or more up to 10²¹ per cm³ at 300 K, up to 10²¹ at 600 K and up to 10²¹ at 900 K, and the second set's often at heavier doping and lower temperature too. Those values, of which some even have their sign reversed, hang on the overlap, and on giving electrons and holes the same relaxation time. r²SCAN can close a real gap. HSE06 gives these bands no gap.", "The bands have an overlap of 1.50 eV, against an overlap of 1.49 eV without spin–orbit coupling. A narrow gap or an overlap can change much with the method, and these results with it.", "Within 0.3 eV of their top, the valence bands have maxima at a point near k = (0.35, 0.5, −0.22) (2 valleys) and at the zone-boundary point k = (0.5, 0, 0) (one valley, 0.18 eV lower). Here k is in the reciprocal axes of the conventional cell. Valleys with a barrier of under 15 meV between them count as one. Where two bands cross, the interpolation can make the crossing look like a valley.", "The sums count the calculated bands' states within 1.2 eV of the band edges, with BoltzTraP2's limit on the Fermi function's argument (fd._FD_XMAX) set to 60. For the second set, our script finds the mean squared velocity at each energy in bins of 0.005 meV, on up to eight randomly shifted k-meshes.", "BoltzTraP2 interpolated the bands from 4,321 k-points that symmetry leaves distinct, and misses further points in and around the overlap by about 3 meV. The crystal's lattice planes lie up to 11.8 Å apart, so each k-point near a band edge was put on a line of 16 across the zone, at right angles to those planes. As a check, the sums were repeated with lines of half as many, and with a Fourier series that is smoother from one line to the next, and on a coarser mesh of the interpolated bands, each time with other random shifts. That changes the given tables of Seebeck coefficients and conductivities by 3% or less, with a coefficient's size taken as at least 86 μV/K and at most 500.", "If the real crystal has a gap, even HSE06 may leave it too narrow or closed, since the structure was relaxed without one, which can move the bonds that set it.", "The undoped values hang on the overlap, and the coefficient above all on the assumption that electrons and holes have the same relaxation time.", "The values without an axis are for grains of all orientations side by side. In so low a symmetry the axes are the conductivity's principal ones, which are found anew at each doping and temperature. It can conduct under 5% as well along the third as it does at best, so the coefficient there is of little use, and a few carriers of the other sign can set it.", "No doping that was calculated gives the coefficient the carriers' own sign, so they have no power factor."]}, "run_times": {"this_property": ["r²SCAN single point (12 atoms, 36 k-points): 6 s on 4 vCPUs (AMD EPYC).", "r²SCAN single point (12 atoms, 336 k-points): 8 s on 16 vCPUs (AMD EPYC).", "r²SCAN single point with band energies (12 atoms, 198 k-points, bands at 294 k-points): 11 s on 16 vCPUs (AMD EPYC).", "r²SCAN+SOC single point with band energies, 4 runs (12 atoms, 192 k-points): from 30 s (bands at 204 k-points) to 52 s (bands at 62 k-points) on 16 vCPUs, summing to 2.6 min.", "r²SCAN+SOC single point with band energies, 15 runs (12 atoms, 192 k-points): from 52 s (bands at 237 k-points) to 5.0 min (bands at 236 k-points) on 16 vCPUs (Intel Xeon), summing to 34 min.", "BoltzTraP2, band interpolation and Boltzmann transport, 4 runs (12 atoms, 10 bands): from 3.1 min (2,848 irreducible k-points) to 5.1 min (4,321 irreducible k-points) on 16 vCPUs, summing to 17 min.", "BoltzTraP2, band interpolation and search for valleys (12 atoms, 10 bands, 779 irreducible k-points): 36 s on 4 vCPUs (AMD EPYC).", "Together these used 14 vCPU-hours."]}}